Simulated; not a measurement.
{"formula": "NiS2", "space_group": "Pa-3", "property": "relaxed structure and ground state", "method": {"name": "r²SCAN+rVV10", "program": "dft", "in_general": "The crystal is relaxed with density functional theory in a plane-wave PAW code, using r²SCAN+rVV10, with spin. That is r²SCAN, a meta-GGA functional, with the nonlocal rVV10 term for dispersion forces. DFT starts from a learned potential's guess (PET-MAD or PET-OMat) where that lies near the starting structure, and from the starting structure too where the guess goes far. A few collinear magnetic orders are tried wherever a moment survives, and the relaxation keeps the starting symmetry unless such an order lowers it. All this is at 0 K, for perfectly ordered crystals, without zero-point energy, spin–orbit coupling or a Hubbard U."}, "structure": {"cell": {"a": 5.669}, "sites": [["Ni", "4a", 0, 0, 0], ["S", "8c", 0.3948, 0.3948, 0.3948]], "relaxed_in": "r²SCAN+rVV10", "starting_structure": "a measured one from the Crystallography Open Database", "before_relaxation": {"space_group": "Pa-3", "cell": {"a": 5.686}, "sites": [["Ni", "4a", 0, 0, 0], ["S", "8c", 0.3948, 0.3948, 0.3948]]}}, "values": {"volume_Å3_per_atom": 15.18, "density_g_per_cm3": 4.48, "formation_energy_eV_per_atom": -0.46, "cohesive_energy_eV_per_atom": 4.15, "band_gap_eV": 0.51, "least_direct_gap_eV": 0.79, "magnetic_order": "antiferromagnetic", "net_spin_moment_μB_per_formula_unit": 0.0, "largest_atomic_spin_moment_μB": 1.29}, "measured": ["Measured at 295 K: a = 5.686 Å (Zeitschrift für Kristallographie 186, 213, 1989; COD 9008392). The relaxed volume is 0.9% smaller. In the measured cell, the relaxed fractional coordinates put every atom within 0.01 Å of its measured place."], "notes_on_the_results": {"notes": ["Relaxed NiS₂: space group Pa-3, 12 atoms in the primitive cell, 15.18 Å³ per atom, 4.48 g/cm³", "Neighbours: Ni has 6 S at 2.39 Å [NiS₆ octahedron, angles 86 to 94°]. S has 1 S at 2.07 Å and 3 Ni at 2.39 Å.", "Formation energy: −0.460 eV per atom, from ferromagnetic fcc Ni (space group Fm-3m) and orthorhombic S₈ (space group Fddd).", "Cohesive energy: 4.15 eV per atom, from free atoms. The elements' own are Ni 4.91, S 3.08. The calculated values leave out spin–orbit coupling.", "Magnetism: antiferromagnetic, with no net moment. Spins are opposed in half of the Ni–Ni pairs at 4.01 Å and in all at 5.67 Å. The moments within atomic spheres, whose radii are about 0.4 of each atom's shortest bond and so grow with it, are Ni ±1.29; S ±0.15 and ±0.05 μB.", "This is the lowest state found from eight collinear starts. On the structure relaxed from parallel spins, rougher runs with fewer k-points give the states these energies in meV per Ni, by the share of Ni–Ni pairs that are opposed: this order (half at 4.01 Å and all at 5.67 Å), −89; 2/3 at 4.01 Å and 1/3 at 5.67 Å, −89; half at 4.01 Å and 2/3 at 5.67 Å, −82; 2/3 at 4.01 Å and none at 5.67 Å, −78; parallel, 0. With each relaxed and with the full k-points, this state lies 90 meV per Ni below parallel spins. The list leaves out further states, from −56 up. In the list, the states at −78 and 0 are metals.", "This order strains the crystal by up to 0.2%, which is averaged out in the structure above.", "Band gap (r²SCAN+rVV10): 0.51 eV, indirect. The least direct gap is 0.79 eV. That is in the zone of the magnetic cell, which is twice as large as the crystal's primitive cell and folds its bands."]}, "run_times": {"this_calculation": ["r²SCAN+rVV10 single point, 4 runs (12 atoms): from 6 s (250 k-points, light settings) to 2.9 min (54 k-points, spin-polarised) on 4 vCPUs (Intel Xeon), summing to 4.3 min.", "r²SCAN+rVV10 single point, 11 runs (spin-polarised): from 13 s (24 atoms, 5×5×5 k-mesh, light settings) to 77 s (24 atoms, 128 k-points, light settings) on 16 vCPUs (Intel Xeon), summing to 7.8 min.", "r²SCAN+rVV10 relaxation, 3 runs (spin-polarised): from 33 s (12 atoms, 250 k-points, 5 steps) to 4.1 min (12 atoms, 250 k-points, 6 steps) on 16 vCPUs (Intel Xeon), summing to 6.8 min.", "r²SCAN+rVV10 single point with band energies, 3 runs (24 atoms, 6×6×6 k-mesh, spin-polarised): from 42 s (bands at 80 k-points) to 60 s (bands at 15 k-points) on 16 vCPUs, summing to 2.5 min.", "Together these used 4.8 vCPU-hours."]}}